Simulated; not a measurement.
{"formula": "Sr2TbPaS6", "space_group": "P2_1/c", "property": "refractive index and optical absorption", "method": {"name": "r²SCAN+rVV10 by independent particles, moved to HSE06's gap, without excitons, local fields, phonons or spin–orbit coupling", "program": "our DFT code", "known_error": "We have no test with 4f electrons held in the core, and in our tests on 54 other crystals with direct gaps over 1.2 eV, it missed the refractive index measured below the gap by 3% on average."}, "notes": ["The onsets share the error of HSE06's gap. In our three tests on gaps that end in an empty f level, HSE06 without spin–orbit coupling lay 0 to 1.1 eV above the measured optical gap.", "Coordinates of k are in the reciprocal axes of the conventional cell.", "The remaining notes are on the crystal's structure and ground state.", "Few compounds of Pa have been made, so a missing competing phase is likelier than usual.", "Tb is calculated as trivalent, with its 4f electrons held in the core, so their moment and levels are left out. Its PAW file is pslibrary's, regenerated with an added f projector that was set by agreement with VASP.", "The gap in r²SCAN+rVV10 is usually too narrow, but the 4f levels that are left out, above all Pr's and Tb's, can really lie inside a wide gap, and make the real one narrower still.", "With spin–orbit coupling a gap in r²SCAN+rVV10 is usually too narrow, so it needn't be nearer the real one than the gap without.", "The ground state's values with spin–orbit coupling are our DFT code's without it, plus the changes that VASP finds in r²SCAN, since our DFT code can't add it with our PAW files that hold 4f electrons in the core."], "caution": "Some of these results are doubtful; see the notes after them.", "values": {"refractive_index_at_long_wavelengths": 2.37, "electronic_permittivity": 5.6, "refractive_index_at_589_nm": 2.51, "refractive_index_at_589_nm_by_polarisation": {"at 10° from a": 2.5, "at 44° from c": 2.52, "along b": 2.53}, "birefringence_at_long_wavelengths": 0.027, "birefringence_at_589_nm": 0.031, "abbe_number": 11, "onset_of_direct_absorption_at_1_per_μm_eV": 3.33, "onset_above_band_gap_eV": 0.13, "onset_of_direct_absorption_at_10_per_μm_eV": 3.47, "direct_absorption_at_589_nm_per_μm": 0, "efficiency_of_an_ideal_solar_cell_0.5_μm_thick_by_direct_absorption_percent": 2.2}, "structure": {"cell": {"a": 6.908, "b": 7.433, "c": 12.204, "beta": 124.16}, "sites": [["Sr", "4e", 0.2211, 0.0822, 0.749], ["Tb", "2a", 0, 0, 0], ["Pa", "2d", 0.5, 0, 0.5], ["S", "4e", 0.1317, 0.1888, 0.4403], ["S", "4e", 0.2558, 0.6981, 0.4375], ["S", "4e", 0.3725, 0.0385, 0.2539]], "relaxed_in": "r²SCAN+rVV10", "starting_structure": "a calculated one from the Alexandria database"}, "ground_state": {"method": "r²SCAN+rVV10", "program": "our DFT code", "energy_above_hull_meV_per_atom": 0, "magnetic_order_without_4f_moments": "none"}, "notes_on_the_results": {"notes": ["Every transition is moved up by 0.92 eV, which makes the least direct gap 3.20 eV, as in HSE06. That is also its band gap.", "The transition across r²SCAN+rVV10's least direct gap, at the zone-boundary point k = (0.5, 0, 0), is weak: its Kane energy 2|p|²/m is 0.02 eV, as a mean over polarisations. That is summed over the 2 transitions within about 0.03 eV of the lowest. The first transition at that point whose mean Kane energy is 1 eV or more lies 0.31 eV higher.", "The polarisations' onsets lie close together: their spread, from where one reaches 1 per μm to where all do, is 0.03 eV.", "Up to 10 eV, the mean ε₂, smoothed by 0.1 eV, has peaks of 5.8 at 3.9 eV, 8.0 at 6.0 eV and 5.7 at 8.7 eV.", "Sunlight (AM1.5G) offers 1.1 mA/cm² above the band gap of 3.20 eV, of which a film 500 nm thick on a mirror, with no reflection at its front, absorbs 0.8. With only the radiative loss of a perfect absorber with that gap, a film's efficiency would be 2.2%.", "If p, d or f levels of Pa form a band edge, spin–orbit coupling mixes them, which can brighten a weak or forbidden transition, though not one that parity forbids. The 4f electrons of Tb are held in the core, so every transition from or to them is missing, and the real crystal can absorb light below these onsets. r²SCAN+rVV10 misplaces the f levels of Pa, so the transitions from or to them are unreliable.", "Spin–orbit coupling, which is left out, narrows the least direct gap by an estimated 0.24 eV, and may move the onsets by as much.", "The remaining notes are on the crystal's structure and ground state.", "The ground state's band edges weren't searched for again with spin–orbit coupling, so its gap with that may be too wide."]}, "run_times": {"this_property": ["Our DFT code, HSE06 single point with band energies (20 atoms, 24 k-points, bands at 5 k-points): 3.4 min on 32 vCPUs (Intel Xeon).", "Our DFT code, r²SCAN+rVV10 single point with independent-particle optics (20 atoms, 36 k-points, 18-point k-mesh for the optics, 228 bands, k·p interpolation between the k-points): 84 s on 16 vCPUs (Intel Xeon).", "Our DFT code, r²SCAN+rVV10 single point with independent-particle optics (20 atoms, 36 k-points, 1 k-point for the optics, 90 empty bands): 23 s on 16 vCPUs (Intel Xeon).", "Together these used 2.3 vCPU-hours."]}}